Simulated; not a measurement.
{"formula": "LaSF", "space_group": "P4/nmm", "property": "Seebeck coefficient against doping and temperature", "of": {"carriers": "holes"}, "method": {"name": "Boltzmann equation at a constant relaxation time, on HSE06's bands with spin–orbit coupling, as our own script fitted them to its levels and r²SCAN's", "program": "The DFT code and BoltzTraP2 26.3.1"}, "notes": ["BoltzTraP2 interpolated the bands from 147 k-points that symmetry leaves distinct, and misses further points near the edges by about 1 meV.", "Each mass is that of one parabolic band with as many holes and the same conductivity or Seebeck coefficient.", "The values without an axis are for grains of all orientations side by side.", "While one sign of carrier conducts, the coefficient depends on how the relaxation time changes with energy, and not on its length. The second set of values has scattering in proportion to the density of states, which in doped crystals missed measurements by more, nearly always falling short, and sometimes had the wrong sign.", "Doping only moves the Fermi level in the static crystal's bands, which is crude at 10²¹ per cm³. Phonon drag and polarons are left out, and whether the crystal can be so doped or so heated isn't calculated.", "The remaining notes are on the crystal's structure and ground state.", "The gap in r²SCAN is typically 20 to 30% too narrow, by our tests."], "caution": "Some of these results are doubtful; see the notes after them.", "structure": {"origin_choice": 2, "cell": {"a": 4.055, "c": 6.972}, "sites": [["La", "2c", 0.25, 0.25, 0.2299], ["S", "2c", 0.25, 0.25, 0.6517], ["F", "2a", 0.75, 0.25, 0]], "relaxed_in": "r²SCAN", "starting_structure": "a measured one from the Crystallography Open Database"}, "values": {"net_doping_per_cm3": [1e+18, 1e+19, 1e+20, 1e+21], "seebeck_coefficient_microvolt_per_K": {"300 K": [591, 394, 205, 75], "600 K": [694, 496, 302, 137], "900 K": [758, 560, 364, 184]}, "seebeck_coefficient_with_scattering_by_density_of_states_microvolt_per_K": {"300 K": [515, 321, 147, 39], "600 K": [623, 426, 234, 82], "900 K": [685, 487, 292, 120]}, "seebeck_coefficient_by_axis_microvolt_per_K": {"a": {"300 K": [594, 396, 206, 80], "600 K": [699, 501, 307, 143], "900 K": [767, 569, 373, 193]}, "c": {"300 K": [584, 387, 202, 59], "600 K": [675, 477, 282, 107], "900 K": [721, 523, 326, 138]}}, "conductivity_over_relaxation_time_1e18_per_ohm_m_s": {"300 K": [0.023, 0.23, 2.3, 19], "600 K": [0.021, 0.21, 2.1, 19], "900 K": [0.019, 0.19, 1.9, 18]}, "conductivity_over_relaxation_time_by_axis_1e18_per_ohm_m_s": {"a": {"300 K": [0.027, 0.27, 2.7, 23], "600 K": [0.025, 0.25, 2.5, 23], "900 K": [0.024, 0.24, 2.4, 23]}, "c": {"300 K": [0.016, 0.16, 1.5, 12], "600 K": [0.013, 0.13, 1.3, 10], "900 K": [0.011, 0.11, 1.0, 8.8]}}, "fermi_level_below_the_valence_band_top_eV": {"300 K": [-0.11, -0.04, 0.02, 0.15], "600 K": [-0.28, -0.16, -0.03, 0.14], "900 K": [-0.48, -0.3, -0.11, 0.1]}, "conductivity_mass_in_electron_masses": {"300 K": [1.2, 1.2, 1.2, 1.5], "600 K": [1.3, 1.3, 1.4, 1.5], "900 K": [1.5, 1.5, 1.5, 1.5]}, "seebeck_mass_in_electron_masses": {"300 K": [2.1, 2.1, 2.2, 2.6], "600 K": [2.4, 2.4, 2.4, 2.7], "900 K": [2.6, 2.6, 2.6, 2.8]}, "highest_power_factor_over_relaxation_time_1e10_W_per_m_K2_s": {"300 K": 11, "600 K": 35, "900 K": 62}, "doping_at_that_power_factor_per_cm3": {"300 K": 1e+21, "600 K": 1e+21, "900 K": 1e+21}, "seebeck_coefficient_at_that_power_factor_microvolt_per_K": {"300 K": 75, "600 K": 137, "900 K": 184}, "with_a_coefficient_of_at_least_100_microvolt_per_K": {"highest_power_factor_over_relaxation_time_1e10_W_per_m_K2_s": {"300 K": 11}, "doping_at_that_power_factor_per_cm3": {"300 K": 3e+20}, "seebeck_coefficient_at_that_power_factor_microvolt_per_K": {"300 K": 135}}, "gap_of_these_bands_eV": 2.35}, "ground_state": {"method": "r²SCAN", "program": "dft", "energy_above_hull_meV_per_atom": 0, "magnetic_order": "none"}, "notes_on_the_results": {"notes": ["The bands are r²SCAN's, corrected by a fit to HSE06's own levels at 77 k-points. Near the edges the fit misses a point that is left out of it by about 11 meV, on average.", "The bands have a gap of 2.35 eV, against a gap of 1.84 eV in r²SCAN with spin–orbit coupling. HSE06 places f bands only roughly, so these results would be unreliable if the narrow f bands of La lay near a band edge, which this calculation doesn't tell.", "Within 0.3 eV of their top, the valence bands have maxima at Γ (one valley), at Γ (one valley, 0.02 eV lower) and at Γ (one valley, 0.20 eV lower).", "The highest power factor is sought among the dopings of 10¹⁷ to 10²¹ per cm³ that give the coefficient the carriers' own sign, and leave the Fermi level within 0.5 eV of the gap. At 300, 600 and 900 K it is still rising at one of those limits. At 300 K its coefficient is under 100 μV/K in size, so the carriers' own conduction of heat would leave a poor thermoelectric.", "The remaining notes are on the crystal's structure and ground state.", "Learned potentials relaxed some other structures of this formula and put them higher, and DFT didn't calculate them, so one may still be lower."], "on_the_method": {"known_error": "In our only tests with gaps over 1 eV in r²SCAN, on three oxides and TiCoSb, whose gaps reach 2.2 eV, it fell short of all 14 measured coefficients, typically by a third."}}, "run_times": {"this_property": ["r²SCAN+SOC single point with band energies, 2 runs (6 atoms, 72 k-points): 9 s (bands at 50 k-points) and 10 s (bands at 69 k-points) on 16 vCPUs (AMD EPYC).", "r²SCAN+SOC single point with band energies, 4 runs (6 atoms, 72 k-points): from 11 s (bands at 5 k-points) to 17 s (bands at 33 k-points) on 4 vCPUs (AMD EPYC), summing to 53 s.", "Gaussian-process model of a hybrid's correction to the bands, 4 runs: 1 to 2 s each on 4 vCPUs (AMD EPYC), summing to 6 s.", "HSE06+SOC single point with band energies, 3 runs (6 atoms, 75 k-points, light settings): from 47 s (bands at 20 k-points) to 65 s (bands at 25 k-points) on 16 vCPUs (AMD EPYC), summing to 2.9 min.", "BoltzTraP2, band interpolation and Boltzmann transport (6 atoms, 6 bands, 147 irreducible k-points): 4 s on 4 vCPUs (AMD EPYC).", "BoltzTraP2, band interpolation and search for valleys (6 atoms, 6 bands, 147 irreducible k-points): 3 s on 4 vCPUs (AMD EPYC).", "Together these used 56 vCPU-minutes."]}}